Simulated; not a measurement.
{"formula": "Ca2InBiN", "space_group": "P4/mmm", "property": "orbital make-up of the electronic states", "method": {"name": "r²SCAN, with Löwdin's projections of the states", "program": "our DFT code", "known_error": "In our tests on 61 crystals, our DFT code and VASP agreed within 0.05 eV on a centre and 1 point on a share nine times in ten, but another choice of orbitals often changes a share by 10 to 60% of itself, and typically moves a centre by 0.1 eV, or by 0.3 for an early metal's d and 0.7 for a metal's p."}, "notes": ["Our DFT code projects the states on free atoms' orbitals, made orthogonal by Löwdin's method, and our own script averages over energy, so counts and shares are approximate.", "A shell's centre is the mean energy of the middle 80% of its filled states, over all its element's atoms, and its marks are the means around their 10% and 90% points. Its count includes its share of the bonds, so a formally empty shell has one too.", "What a shell has below the lowest energy that is counted, as in the 2s bands of N, O and F, is left out, so its count can be short.", "Energies are from the Fermi level, and states are counted down to −12 eV, or −17 for In 5s and Bi 6s. A shell may have gaps between its marks, so its centre is a mean and needn't be a level. Weight in a distant band can pull a mark far out, and the centre too.", "Densities of states are of both spins, and are converged to about 5%, except beside narrow peaks and in dips. Those at the Fermi level are averaged over about 0.1 eV, so beside a steep edge they take in its tail.", "The rest of the states lies in shells that aren't named, such as most elements' outer s, or in no orbital, as between the atoms. Most metals' empty p shells aren't projected on, so their neighbours' counts and shares take in part of that weight.", "The empty d shell of Ca is projected on for the shares, and not for the counts.", "The d shell of Ca is wide enough to take in part of the neighbours' states, so its weight at the Fermi level can be too high.", "These states are calculated without spin–orbit coupling, which would split Bi 6p and In 5p."], "values": {"filled_shells": {"In 5s": {"electrons_per_atom": 1.4, "centre_eV": -5.23, "lower_mark_eV": -9.1, "upper_mark_eV": -0.6}, "In 5p": {"electrons_per_atom": 1.5, "centre_eV": -3.49, "lower_mark_eV": -8.6, "upper_mark_eV": -1.4}, "Bi 6s": {"electrons_per_atom": 1.8, "centre_eV": -11.14, "lower_mark_eV": -11.3, "upper_mark_eV": -8.9}, "Bi 6p": {"electrons_per_atom": 4.3, "centre_eV": -2.5, "lower_mark_eV": -4.5, "upper_mark_eV": -1.3}, "N 2p": {"electrons_per_atom": 4.5, "centre_eV": -2.93, "lower_mark_eV": -5.2, "upper_mark_eV": -1.7}}, "states_at_the_fermi_level_per_eV_per_atom": 0.16, "mean_states_per_eV_per_atom_in_ranges_from_the_fermi_level": {"−1.5 to 0 eV": 0.18, "−0.3 to 0 eV": 0.18, "0 to 0.3 eV": 0.17, "0 to 1.5 eV": 0.28}, "shares_at_the_fermi_level_percent": {"In 5s": 24, "In 5p": 18, "Bi 6p": 16, "Ca 3d": 16, "N 2p": 15, "Bi 6s": 2, "the rest": 8}, "states_at_the_fermi_level_per_eV_per_atom_of_its_element": {"Ca 3d": 0.065, "In 5s": 0.19, "In 5p": 0.15, "Bi 6s": 0.019, "Bi 6p": 0.13, "N 2p": 0.12}}, "structure": {"cell": {"a": 4.934, "c": 4.683}, "sites": [["Ca", "2e", 0, 0.5, 0.5], ["In", "1a", 0, 0, 0], ["Bi", "1c", 0.5, 0.5, 0], ["N", "1b", 0, 0, 0.5]], "relaxed_in": "r²SCAN", "starting_structure": "a calculated one from the Alexandria database"}, "ground_state": {"method": "r²SCAN", "program": "our DFT code", "energy_above_hull_meV_per_atom": 90, "magnetic_order": "none"}, "notes_on_the_results": {"notes": ["Within 1.5 eV of the Fermi level the density of states, per eV and atom and averaged over about 0.1 eV, is highest (0.56) at the lower end of that range. Within 1.5 eV of the Fermi level it is lowest (0.12) at −1.00 eV."]}, "run_times": {"this_property": ["Our DFT code, r²SCAN single point with density of states, 2 runs (5 atoms, 392 k-points, 2,366-point k-mesh for the density of states): 23 s each on 4 vCPUs (AMD EPYC).", "Of these, the runs added for the analysis of the shells (methods run: r²SCAN) used 92 vCPU-seconds.", "Of these, the runs added for the analysis of the Fermi level (methods run: r²SCAN) used 92 vCPU-seconds.", "A calculation may also rest on runs that weren't added for it."]}}